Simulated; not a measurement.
{"formula": "C13H15FN2O2", "space_group": "C2/c", "property": "effective masses", "method": {"name": "r²SCAN+rVV10 without spin–orbit coupling or phonons, as the bare bands' conductivity masses, averaged over each edge's carriers at 300 K", "program": "The DFT code and BoltzTraP2 26.3.1"}, "notes": ["A carrier's mass is the harmonic mean over directions.", "The distance to the next band is the least at one k-point, among the states within 0.1 eV of the edge.", "A density-of-states mass gives the effective density of states at 300 K, and can lie under the conductivity mass where a band isn't parabolic.", "Values are capped at 50 mₑ. A heavier mass is only rough, and the interpolation's noise can make it far too light.", "Coordinates of k are in the reciprocal axes of the conventional cell.", "The remaining notes are on the crystal's structure and ground state.", "In a crystal of molecules, the gap in r²SCAN+rVV10 was typically 35 to 45% narrower than by G₀W₀ in our tests."], "values": {"electron_mass_mₑ": 5.2, "electron_masses_by_direction_mₑ": {"along c": 1.8, "normal to the bc plane": "over 50", "along b": "over 50"}, "electron_density_of_states_mass_mₑ": 7.9, "effective_density_of_conduction_states_at_300_K_per_cm3": 5.6e+20, "conduction_bottom_at": "Γ", "distance_to_the_next_conduction_band_eV": 0.31, "hole_mass_mₑ": 9.2, "hole_masses_by_direction_mₑ": {"at 9° from c": 4.7, "at 9° from the normal to the bc plane": 14, "along b": 28}, "hole_density_of_states_mass_mₑ": 6.3, "effective_density_of_valence_states_at_300_K_per_cm3": 3.9e+20, "valence_top_at": "zone-boundary point k = (1, 0, 0)", "distance_to_the_next_valence_band_eV": 0.02}, "structure": {"cell": {"a": 16.16, "b": 10.165, "c": 7.373, "beta": 109.39}, "sites": [["C", "4e", 0, 0.1231, 0.25], ["C", "8f", 0.0706, 0.088, 0.8709], ["C", "8f", 0.0731, 0.0511, 0.3753], ["C", "8f", 0.1413, 0.1616, 0.9913], ["C", "8f", 0.1489, 0.1132, 0.5003], ["C", "8f", 0.2133, 0.0979, 0.1128], ["C", "8f", 0.2176, 0.0403, 0.6168], ["H", "4e", 0, 0.7458, 0.25], ["H", "8f", 0.0474, 0.3067, 0.3493], ["H", "8f", 0.0688, 0.4305, 0.6159], ["H", "8f", 0.071, 0.5028, 0.4334], ["H", "8f", 0.1372, 0.2682, 0.9866], ["H", "8f", 0.1532, 0.2197, 0.5045], ["H", "8f", 0.2244, 0.4123, 0.2869], ["H", "8f", 0.2323, 0.3466, 0.792], ["O", "8f", 0.1031, 0.4381, 0.5292], ["N", "4e", 0, 0.2533, 0.25], ["N", "4e", 0, 0.848, 0.25], ["F", "4e", 0, 0.5894, 0.25]], "relaxed_in": "r²SCAN+rVV10", "starting_structure": "a measured one from the Crystallography Open Database"}, "ground_state": {"method": "r²SCAN+rVV10", "program": "dft", "energy_above_hull_meV_per_atom": 121, "magnetic_order": "none"}, "notes_on_the_results": {"notes": ["Electrons, whose edge lies at Γ: 1.82 mₑ along c, 63 normal to the bc plane and 94 along b, with a harmonic mean of 5.22. Their density-of-states mass, with all bands and valleys, is 7.91 mₑ. At the edge's own wavevector, the next band lies 0.51 eV higher. Among the states within 0.1 eV of the edge, that vertical distance falls to about 0.31 eV.", "The remaining notes are on the crystal's structure and ground state.", "Its volume ends 6% smaller than in the measured structure from which it began. The calculation leaves out thermal and zero-point expansion."], "on_the_method": {"known_error": "We have no test on crystals of molecules or on bands as narrow as its electrons' and holes', whose masses depend strongly on the functional, and whose real carriers often hop as small polarons."}}, "run_times": {"this_property": ["r²SCAN+rVV10 single point with band energies, 6 runs (66 atoms, 24 k-points): from 8 s (bands at 1 k-point) to 52 s (bands at 320 k-points) on 16 vCPUs (AMD EPYC), summing to 2.9 min.", "BoltzTraP2, band interpolation and Boltzmann transport (66 atoms, 4 bands, 296 irreducible k-points): 4 s on 4 vCPUs (AMD EPYC).", "Together these used 46 vCPU-minutes."]}}